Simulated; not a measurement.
{"series": "Capture at the (-2/-3) level of Mg_Al in wurtzite AlN, alone and with a neighbouring defect", "what_changes": "the neighbour", "about": "These values are gathered from the members' own records, and the series may have further members that aren't given here. A pair of members is compared in the methods that have both. The methods disagree on it if two put it in opposite orders, each by more than any stated margin, and it's otherwise too close to tell if one is within that margin. Signs are counted likewise. A percentage is null where the mean size is within the margin. Agreement between methods doesn't show that they're right.", "quantities": [{"quantity": "the level above the valence band, in eV", "methods_and_checks": ["DFT, in supercells of 120 to 224 sites, with the screened hybrid HSE06, r²SCAN with 1/ε∞ of exact exchange (DD-r²SCAN), the middle-range hybrid HISS and plain r²SCAN. Each has its own band edges and its own curves, along the line between the two charges' minima. A small v is a vacancy. HSE06's levels passed their lab check, missing 55 measured ones, mostly in Si, Ge and GaN, by 0.13 eV on average (10% of the gap), while HISS's and r²SCAN's failed it. HSE06's differences within a host missed by 0.14 eV, nearly their own mean size, its only three in oxides were about 0.4 eV too shallow, and no gate oxide or silicon nitride was checked."], "members": [{"member": "Mg_Al–v_Al", "note": "Its own record has further notes.", "HSE06": 2.88, "DD-r²SCAN": 3.45, "HISS": 3.4, "r²SCAN": 2.39}, {"member": "Li_Al–Mg_Al", "note": "Its own record has further notes.", "HSE06": 2.71, "DD-r²SCAN": 3.29, "HISS": 3.24, "r²SCAN": 2.21}], "agreement": {"margin": 0.03, "all methods": {"on_each_member's_sign": {"agree": 2, "disagree": 0}, "on_each_pair's_order": {"agree": 1, "disagree": 0}}, "DD-r²SCAN against HSE06": {"on_each_member's_sign": {"agree": 2, "disagree": 0}, "on_each_pair's_order": {"agree": 1, "disagree": 0}, "mean_difference": 0.575, "mean_absolute_difference_as_percent_of_the_mean_size": 20.6, "mean_absolute_difference_in_changes_between_members_as_percent_of_their_mean_size": 5.9}, "HISS against HSE06": {"on_each_member's_sign": {"agree": 2, "disagree": 0}, "on_each_pair's_order": {"agree": 1, "disagree": 0}, "mean_difference": 0.525, "mean_absolute_difference_as_percent_of_the_mean_size": 18.8, "mean_absolute_difference_in_changes_between_members_as_percent_of_their_mean_size": 5.9}, "r²SCAN against HSE06": {"on_each_member's_sign": {"agree": 2, "disagree": 0}, "on_each_pair's_order": {"agree": 1, "disagree": 0}, "mean_difference": -0.495, "mean_absolute_difference_as_percent_of_the_mean_size": 17.7, "mean_absolute_difference_in_changes_between_members_as_percent_of_their_mean_size": 5.9}}}, {"quantity": "the mean of the two charges' relaxation energies, in eV", "methods_and_checks": ["DFT, in supercells of 120 to 224 sites, with the screened hybrid HSE06, r²SCAN with 1/ε∞ of exact exchange (DD-r²SCAN), the middle-range hybrid HISS and plain r²SCAN. Each has its own band edges and its own curves, along the line between the two charges' minima. A small v is a vacancy. These missed their lab check: 20 in HSE06, mostly in GaN, were too large by 0.17 eV on average (53% of their mean), as an offset and not a factor, though changes within a host were good to 28%."], "members": [{"member": "Mg_Al–v_Al", "note": "Its own record has further notes.", "HSE06": 0.74, "DD-r²SCAN": 0.83, "HISS": 0.9, "r²SCAN": 0.57}, {"member": "Li_Al–Mg_Al", "note": "Its own record has further notes.", "HSE06": 0.83, "DD-r²SCAN": 0.9, "HISS": 0.96, "r²SCAN": 0.71}], "agreement": {"margin": 0.03, "all methods": {"on_each_member's_sign": {"agree": 2, "disagree": 0}, "on_each_pair's_order": {"agree": 1, "disagree": 0}}, "DD-r²SCAN against HSE06": {"on_each_member's_sign": {"agree": 2, "disagree": 0}, "on_each_pair's_order": {"agree": 1, "disagree": 0}, "mean_difference": 0.08, "mean_absolute_difference_as_percent_of_the_mean_size": 10.2, "mean_absolute_difference_in_changes_between_members_as_percent_of_their_mean_size": 22.2}, "HISS against HSE06": {"on_each_member's_sign": {"agree": 2, "disagree": 0}, "on_each_pair's_order": {"agree": 1, "disagree": 0}, "mean_difference": 0.145, "mean_absolute_difference_as_percent_of_the_mean_size": 18.5, "mean_absolute_difference_in_changes_between_members_as_percent_of_their_mean_size": 33.3}, "r²SCAN against HSE06": {"on_each_member's_sign": {"agree": 2, "disagree": 0}, "on_each_pair's_order": {"agree": 1, "disagree": 0}, "mean_difference": -0.145, "mean_absolute_difference_as_percent_of_the_mean_size": 18.5, "mean_absolute_difference_in_changes_between_members_as_percent_of_their_mean_size": 55.6}}}, {"quantity": "the classical barrier to capturing an electron, in eV, where the level is in the gap and the curves give one under 2.5", "methods_and_checks": ["DFT, in supercells of 120 to 224 sites, with the screened hybrid HSE06, r²SCAN with 1/ε∞ of exact exchange (DD-r²SCAN), the middle-range hybrid HISS and plain r²SCAN. Each has its own band edges and its own curves, along the line between the two charges' minima. A small v is a vacancy. These missed their lab check: half of 16 in HSE06 were 0.12 to 2.3 eV where the measured activation energy is under 0.09, so a high one doesn't show that the real capture is slow."], "members": [{"member": "Mg_Al–v_Al", "note": "Its own record has further notes. HSE06's, DD-r²SCAN's, HISS's and r²SCAN's rest on an extended curve."}, {"member": "Li_Al–Mg_Al", "note": "Its own record has further notes."}]}, {"quantity": "the classical barrier to capturing a hole, in eV, where the level is in the gap and the curves give one under 2.5", "methods_and_checks": ["DFT, in supercells of 120 to 224 sites, with the screened hybrid HSE06, r²SCAN with 1/ε∞ of exact exchange (DD-r²SCAN), the middle-range hybrid HISS and plain r²SCAN. Each has its own band edges and its own curves, along the line between the two charges' minima. A small v is a vacancy. These missed their lab check: half of 16 in HSE06 were 0.12 to 2.3 eV where the measured activation energy is under 0.09, so a high one doesn't show that the real capture is slow."], "members": [{"member": "Mg_Al–v_Al", "note": "Its own record has further notes. HSE06's is not found, as too few points count. HISS's rests on an extended curve."}, {"member": "Li_Al–Mg_Al", "note": "Its own record has further notes. HSE06's, DD-r²SCAN's, HISS's and r²SCAN's rest on an extended curve."}]}]}